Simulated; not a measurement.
{"formula": "LaMg5Rh2", "space_group": "Immm", "property": "electric field gradients and quadrupole couplings", "method": {"name": "r²SCAN", "program": "dft", "known_error": "In our tests on 74 crystals, 83 quadrupole couplings of various elements lay typically 10% from the measured ones, and within 25% four times in five, though small ones can be far off."}, "notes": ["The gradients are for atoms at rest. Vzz is the tensor's principal value of largest size. A coupling is the size of eQVzz/h, for the isotope's tabulated quadrupole moment Q (Stone, IAEA, INDC(NDS)-0833, 2021). A site's number counts its element's sites in the structure's order."], "caution": "Some of these results are doubtful; see the notes after them.", "structure": {"cell": {"a": 4.19, "b": 8.296, "c": 9.738}, "sites": [["La", "2a", 0, 0, 0], ["Mg", "2d", 0.5, 0, 0.5], ["Mg", "8l", 0, 0.1808, 0.3324], ["Rh", "4j", 0.5, 0, 0.2276]], "relaxed_in": "r²SCAN", "starting_structure": "a calculated one from the Alexandria database"}, "values": {"sites": {"La": {"Vzz_1e21_V_per_m2": 9.42, "asymmetry": 0.28, "Vzz_axis": "along b", "isotope": "139La", "quadrupole_coupling_size_MHz": 46.9, "highest_NQR_line_MHz": 9.97}, "Mg1": {"Vzz_1e21_V_per_m2": -2.38, "asymmetry": 0.13, "isotope": "25Mg", "quadrupole_coupling_size_MHz": 11.5, "highest_NQR_line_MHz": 3.43}, "Mg2": {"Vzz_1e21_V_per_m2": 1.42, "asymmetry": 0.67, "isotope": "25Mg", "quadrupole_coupling_size_MHz": 6.83, "highest_NQR_line_MHz": 1.91}, "Rh": {"Vzz_1e21_V_per_m2": -4.72, "asymmetry": 0.33}}}, "ground_state": {"method": "r²SCAN", "program": "dft", "energy_above_hull_meV_per_atom": 16, "magnetic_order": "none"}, "notes_on_the_results": {"notes": ["At Mg1, Mg2 and Rh, a coarser mesh of k-points may change the gradient by up to a quarter, or by 0.04 × 10²¹ V/m² where it is small."]}, "run_times": {"this_property": ["r²SCAN single point with electric field gradients, 2 runs (8 atoms): 10 s (1,152 k-points) and 18 s (2,400 k-points) on 16 vCPUs (AMD EPYC)."]}}